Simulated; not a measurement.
{"step": "CH2CHO* → CH2CO* + H*", "face": "Mo(110)", "about": "Part of a network of reactions for the thermal atomic layer deposition of Mo on itself. The slab was cut from the crystal at rev-vdW-DF2's lattice (a = 3.149 Å), and is 6.7 Å thick, with its lowest 50% of atoms held. In rev-vdW-DF2's tests of this slab with Cl, CO and an adatom, a finer k-mesh than the energies' moved an energy of adsorption by up to 0.03 eV (1.5%), a wider cell (where the site was the same) by 0.02 eV (0.8%), and more held layers by 0.02 eV (0.9%), where the percentages are of those energies' mean size. ", "method": "Plane-wave PAW DFT in our DFT code. rev-vdW-DF2 made the structures and vibrations, from starts that learned potentials proposed, and r²SCAN+rVV10, optB88-vdW and RPBE are single points on those structures. optB88-vdW is close kin to rev-vdW-DF2, so their agreement shows little, and RPBE has no dispersion, so it binds large fragments too weakly. A star marks what is adsorbed. Each fragment is alone in its cell on a clean face, where a film that grows is crowded and rough. Energies are electronic, with no zero-point energy unless they say so. The slab is Mo64, with its lowest 32 atoms held, in a cell of 1.12 nm² by 22.5 Å, with a dipole correction. Its k-mesh is 2×2 shifted for structures and 3×3 for energies, which are extrapolated from a Gaussian smearing of 0.2 eV. Each energy had a search for lower electronic states. rev-vdW-DF2's also tested for a magnet, and the other methods have spin only where it found one. Wavenumbers are with the slab held still, so by the reduced mass the stretch of a bond to one of its atoms is too low, by up to about half where that atom is much the lighter. Reactants and products are each at their lowest found, and apart, from runs that aren't among those timed here. Atoms count as bonded within 1.22 times the sum of their covalent radii plus 0.1 Å, and hollows of different stacking aren't told apart.", "search": "The learned potential PET-MAD began 18 scans and 40 guesses with the bonds half made, and refined the lowest, which it also tried at 24 other places. Another learned potential climbed from 32 copies of the lowest tops. DFT tried 4 of the lowest paths, and a lower one may exist. Moves between sites and conformers are taken to be faster than the step. One calculator jumped between all these structures, which is the likely cause of any warning on its trajectory's energy.", "known_errors": ["Against 15 barriers of small molecules on Ru, Rh, Ir and NiAl, derived from measurements (three are those of functionals that match molecular beams, one of them RPBE), the mean absolute error was 0.41 eV (46% of the mean size) in rev-vdW-DF2, 0.50 (55%) in r²SCAN+rVV10, 0.35 (39%) in optB88-vdW and 0.16 (18%) in RPBE. On average rev-vdW-DF2 put the 7 from the gas 0.56 eV (77%) too low, the 5 splittings on the surface 0.29 eV (31%) too low and the 3 recombinations 0.28 eV (22%) too high. In rev-vdW-DF2, 29 differences between them of over 0.2 eV (0.87 on average) were 58% off, and 86% had the right sign. So rev-vdW-DF2 missed our pass mark (0.2 eV and 25%, with differences under 50% off and 85% right in sign). RPBE met it. Trends between faces are barely tested. No measured case had a halogen, a precursor or a large ligand, or was on Mo or a silicide.", "A random 162 steps were searched again on PET-MAD alone, about three times as hard and from another seed. In rev-vdW-DF2 its top was over 0.1 eV lower (about 14% of a typical barrier) in 24, and that much higher in 11. Only 10 of the lower ones were converged saddles that lead to the products, and those were at most 0.5 eV lower.", "As a test of the program alone, VASP made r²SCAN+rVV10 single points on the same structures for 1099 steps of smaller fragments without spin. Its barriers differed from our DFT code's by a mean 0.004 eV (0.6% of their mean size), and by at most 0.03."], "outcome": "The top is a saddle that was converged on DFT's forces, with a negative curvature along its mode. DFT relaxations from its two sides gave the structures before and after it. Those could stop at 0.05 eV/Å, so either may be a shelf and no true minimum.", "top_above_the_reactants_eV": {"rev-vdW-DF2": 0.57, "r²SCAN+rVV10": 0.58, "optB88-vdW": 0.59, "RPBE": 0.56, "range": "0.03 eV, 5% of their mean size (0.02 eV without RPBE)"}, "reaction_energy_eV": {"rev-vdW-DF2": -0.27, "r²SCAN+rVV10": -0.32, "optB88-vdW": -0.28, "RPBE": -0.28, "range": "0.05 eV, 17% of their mean size (0.05 eV without RPBE)", "signs": "agree"}, "rates": {"about": "By transition-state theory, at kT/h over the highest in free energy of the top and the two sides, with no tunnelling, diffusion or count of equivalent paths. Where two fragments meet, a constant is per site, and is to be multiplied by both coverages. The adsorbate's atoms vibrate harmonically on a rigid slab, with imaginary modes and those under 50 cm⁻¹ raised to that, which understates the entropy of what is loosely bound.", "°C": [200, 300, 400], "forward": {"rev-vdW-DF2_zero_point_change_to_the_top_eV": -0.14, "rev-vdW-DF2_prefactor_over_the_top_at_300_°C_per_s": "8.9e+12", "log10_rate_constant_per_s": {"rev-vdW-DF2": [8.3, 9.1, 9.8], "r²SCAN+rVV10": [8.1, 9.1, 9.7], "optB88-vdW": [8.1, 9.0, 9.7], "RPBE": [8.4, 9.3, 9.9], "range": [0.3, 0.3, 0.2], "range_without_RPBE": [0.2, 0.1, 0.1]}}, "backward": {"rev-vdW-DF2_zero_point_change_to_the_top_eV": -0.02, "rev-vdW-DF2_prefactor_over_the_top_at_300_°C_per_s": "9.0e+12", "log10_rate_constant_per_s": {"rev-vdW-DF2": [4.1, 5.7, 6.8], "r²SCAN+rVV10": [3.5, 5.2, 6.4], "optB88-vdW": [3.9, 5.5, 6.6], "RPBE": [4.1, 5.7, 6.8], "range": [0.6, 0.5, 0.4], "range_without_RPBE": [0.6, 0.5, 0.4]}}}, "in_rev-vdW-DF2": {"apart": {"CH2CHO*": "C to 2 Mo (×2); H to 1 Mo; O to 2 Mo", "CH2CO*": "C to 1 Mo; C to 3 Mo; O to 2 Mo", "H*": "H to 3 Mo"}, "along_the_path": {"before": {"eV_against_the_top_on_the_structures_mesh": -0.34, "parting_C4–H5_Å": 1.15, "bonded": "C to 1 Mo; C to 3 Mo; H to 1 Mo; O to 2 Mo"}, "top": {"eV_against_the_top_on_the_structures_mesh": 0.0, "parting_C4–H5_Å": 1.57, "bonded": "C to 1 Mo; C to 3 Mo; H to 1 Mo; O to 2 Mo"}, "after": {"eV_against_the_top_on_the_structures_mesh": -0.89, "parting_C4–H5_Å": 3.1, "bonded": "C to 1 Mo; C to 3 Mo; H to 3 Mo; O to 2 Mo"}}, "at_the_top": {"bonds_to_the_slab_Å": {"C1–Mo(s)": [2.35], "C4–Mo(s)": [2.12, 2.44, 2.6], "H5–Mo(s)": [1.81], "O6–Mo(s)": [2.13, 2.22]}, "own_bonds_Å": {"C1–H2": 1.09, "C1–H3": 1.09, "C1–C4": 1.42, "C4–O6": 1.39}, "bader_charge_e": -1.19, "bader_charges_e": {"C1": -0.21, "H2": 0.05, "H3": 0.05, "C4": 0.14, "H5": -0.14, "O6": -1.08}, "work_function_eV": {"clean": 4.84, "with_it": 4.69}, "d_band_centre_of_the_bonded_atoms_when_clean_eV": -0.21, "largest_move_of_a_slab_atom_Å": 0.19, "wavenumbers_cm-1": "947i 177 207 238 308 380 460 572 589 671 816 855 1052 1232 1397 1622 3011 3104", "structure_Å": "C1 0.00 0.00 2.40; H2 0.95 0.39 2.77; H3 -0.48 -0.75 3.04; C4 -0.82 0.86 1.63; H5 -0.66 2.42 1.73; O6 -2.20 0.72 1.65; Mo(s) 0.54 -0.56 0.19; Mo(s) -2.18 -0.64 0.01; Mo(s) -0.26 2.09 0.00; Mo(s) -3.14 1.98 0.08"}}, "run_times": ["a search for a fragment's poses with the learned potential PET-MAD (70 atoms): 243 s on 16 vCPUs (AMD EPYC).", "a search for a step's saddles with the learned potential PET-MAD (70 atoms): 765 s on 16 vCPUs (Intel Xeon).", "rev-vdW-DF2 search for a saddle and its ends in our DFT code, with the learned potential PET-MAD choosing the steps, 2 runs (70 atoms): 413 to 976 s each on 16 vCPUs (AMD EPYC).", "rev-vdW-DF2 relaxation of a slab in our DFT code (64 atoms): 29 s on 16 vCPUs (AMD EPYC).", "rev-vdW-DF2 single point on a slab in our DFT code, with a search for lower electronic states, 3 runs (64 to 70 atoms): 19 to 426 s each on 16 vCPUs (AMD EPYC).", "r²SCAN+rVV10 single point on a slab in our DFT code, with a search for lower electronic states, 2 runs (64 to 70 atoms): 123 to 200 s each on 16 vCPUs (AMD EPYC).", "optB88-vdW single point on a slab in our DFT code, with a search for lower electronic states, 2 runs (64 to 70 atoms): 37 to 116 s each on 16 vCPUs (AMD EPYC, Intel Xeon).", "RPBE single point on a slab in our DFT code, with a search for lower electronic states, 2 runs (64 to 70 atoms): 32 to 95 s each on 16 vCPUs (AMD EPYC, Intel Xeon).", "searches for saddles and their ends with a learned potential, and not DFT (70 atoms): 15 s on one shared H100.", "rev-vdW-DF2 force constants of an adsorbate by finite differences in our DFT code (70 atoms): 642 s on 16 vCPUs (AMD EPYC)."]}